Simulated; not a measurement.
{"formula": "Sc5Ni2Sb", "space_group": "I4/mcm", "property": "relaxed structure and formation energy", "method": {"name": "r²SCAN", "program": "dft", "known_error": "On alloys and other crystals with few anions or none in our tests, it missed measured formation enthalpies by 0.05 eV per atom and volumes by 1.5% on average. Its competing phases and elements may have used any of our builds. Put on one zero, their energies agreed within 0.13 meV per atom in nine of ten, but about one magnetic run in fifty ended in another state."}, "notes": ["A learned potential took the relaxation's first steps, and DFT finished it. No distortion of lower symmetry was looked for, except any that an order of spins or orbitals brings, so the crystal may be unstable against one.", "The values with spin–orbit coupling rest on a further run, with no atom moved and the spins started along c. All the others leave it out.", "The hull is built from a list of measured and predicted phases of these elements, in the same method. Most of those were relaxed by a learned potential and then loosely by DFT, which in a few left the potential's cell as it was.", "In our tests the cohesive energies of 22 transition metals missed by 0.4 eV per atom on average, and a compound carries its elements' errors in proportion.", "The states at the Fermi level are averaged over about 0.1 eV.", "A label such as Sc1 counts that element's sites, in the structure's order.", "The formation energy is relative to hcp Sc (ferromagnetic in r²SCAN, unlike the real metal; the moments lower that metal by about 40 meV per Sc atom), ferromagnetic fcc Ni and rhombohedral Sb.", "Our list of phases has no other structure of this formula, so none was compared."], "caution": "Some of these results are doubtful; see the notes after them.", "structure": {"cell": {"a": 7.128, "c": 12.485}, "sites": [["Sc", "4c", 0, 0, 0], ["Sc", "16l", 0.1556, 0.6556, 0.137], ["Ni", "8h", 0.3683, 0.8683, 0], ["Sb", "4a", 0, 0, 0.25]], "relaxed_in": "r²SCAN", "before_relaxation": {"source": "a calculated one, made by putting other elements into a structure from the Materials Project or the Crystallography Open Database and relaxing it with the learned potential PET-OMat", "space_group": "I4/mcm", "cell": {"a": 7.196, "c": 12.404}, "sites": [["Sc", "4c", 0, 0, 0], ["Sc", "16l", 0.1562, 0.6562, 0.1363], ["Ni", "8h", 0.3691, 0.8691, 0], ["Sb", "4a", 0, 0, 0.25]]}}, "values": {"formation_energy_eV_per_atom": -0.567, "energy_above_hull_meV_per_atom": 15, "cohesive_energy_eV_per_atom": 4.57, "band_gap_eV": 0.0, "states_at_fermi_level_per_eV_per_atom": 0.82, "unenhanced_sommerfeld_coefficient_mJ_per_K2_per_mol_of_atoms": 1.92, "density_g_per_cm3": 4.86, "volume_Å3_per_atom": 19.82, "magnetic_order": "ferromagnetic", "kind_of_order_is_decided_in_this_method": false, "net_moment_μB_per_formula_unit": 0.37, "formation_energy_with_spin_orbit_eV_per_atom": -0.567, "band_gap_with_spin_orbit_eV": 0.0, "states_at_fermi_level_with_spin_orbit_per_eV_per_atom": 0.82, "dimensions_of_bonding": 3, "is_polar": false, "nearest_neighbours_Å": {"Ni–Ni": 2.66, "Sc–Ni": 2.67, "Sc–Sb": 3.04}, "neighbours": {"Sc1": "4 Ni at 2.79 Å, 2 Sb at 3.12 Å and 8 Sc at 3.19 Å", "Sc2": "3 Ni (2 at 2.67 and 1 at 2.74 Å), 2 Sb at 3.04 Å and 7 Sc at 3.14 to 3.59 Å", "Ni": "1 Ni at 2.66 Å and 8 Sc (4 at 2.67, 2 at 2.74 and 2 at 2.79 Å)", "Sb": "10 Sc (8 at 3.04 and 2 at 3.12 Å)"}, "lowest_mixture_of_other_formulas": [{"formula": "Sc12Ni5Sb", "space_group": "Immm", "share_of_atoms": 0.45, "formation_energy_eV_per_atom": -0.435, "structure_is_from": "Alexandria"}, {"formula": "Sc2Sb", "space_group": "P4/nmm", "share_of_atoms": 0.3, "formation_energy_eV_per_atom": -0.899, "structure_is_from": "the Materials Project"}, {"formula": "ScNi", "space_group": "Pm-3m", "share_of_atoms": 0.25, "formation_energy_eV_per_atom": -0.466, "structure_is_from": "the Materials Project"}], "energy_above_that_mixture_meV_per_atom": 15}, "notes_on_the_results": {"notes": ["The relaxed crystal is itself among the listed phases, one from Alexandria.", "The magnetic order is undecided, since the lowest states are too close to rank with confidence. DFT often gives a metal weak moments that the real one lacks, so this one's may not be real."]}, "run_times": {"relaxation_and_ground_state": ["The learned potential PET-OMat, first guess at the structure, which DFT may not use (16 atoms): 9 s on 4 vCPUs (AMD EPYC).", "r²SCAN single point, 10 runs (16 atoms): from 15 s (32 k-points, spin-polarised) to 5.0 min (5×5×5 k-mesh, spin-polarised, light settings) on 4 vCPUs, summing to 14 min.", "r²SCAN single point (16 atoms, 5×5×5 k-mesh, spin-polarised, light settings): 53 s on 16 vCPUs (AMD EPYC).", "r²SCAN relaxation (16 atoms, 147 k-points, spin-polarised, 6 steps): 5 s on one H100 GPU.", "r²SCAN single point with band energies (16 atoms, 288 k-points, bands at 94 k-points, spin-polarised): 1.8 min on 4 vCPUs (AMD EPYC).", "r²SCAN single point with density of states (16 atoms, 75 k-points, 600-point k-mesh for the density of states, spin-polarised): 37 s on 4 vCPUs (Intel Xeon 6975P-C).", "r²SCAN+SOC single point with density of states (16 atoms, 75 k-points, 600-point k-mesh for the density of states): 4.5 min on 16 vCPUs (AMD EPYC).", "Together these used 2.5 vCPU-hours and 5 s of an H100."]}}